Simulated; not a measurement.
{"property": "core-level binding energies and their shifts (XPS)", "surface": "bare Ir(111)", "species": "HfI4 (hafnium tetraiodide), after a reaction on the surface. It is split into HfI3 (bonded to the surface's Ir) and I (bonded to the surface's Ir). Within the adsorbate 1 Hf–I bond opened.", "structure_from": "r²SCAN+rVV10 in our DFT code relaxed it, after a search with a learned potential. That search was for the whole adsorbate and met this product on the way, so other products may lie lower, and the barrier to it wasn't calculated. In that functional it lies at -4.55 eV from the clean slab and the free adsorbate.", "series": ["Core levels of the products of the adsorption of compounds of Hf on bare Ir(111), changing the ligands", "Core levels of the products of the adsorption of HfI4 on the close-packed faces of bare metals, changing the metal"], "slab": "The slab was cut from the bulk crystal, with 4 atomic layers. The lowest 2 are held at the bulk's places. Here its cell has 64 Ir, Hf and 4 I in all, on 1.02 nm², which makes 0.98 of the added species per nm².", "definition": "A binding energy is the energy that takes one electron out of that atom's core shell, with the other electrons relaxed and the nuclei held, as in the main line of an X-ray photoelectron spectrum (XPS). It counts from the Fermi level. For a shift from a gas, the clean face's work function is added. A shift is this line less the other, so that a positive one is a higher binding energy. Its initial-state part is the change in the depth of the shell's Kohn–Sham level without a hole, and its final-state part is the rest, which is negative where the hole is better screened. Satellites, multiplets and vibrations are left out.", "method": "Plane-wave PAW DFT in VASP 6.6.1, in r²SCAN, RPBE and PBEsol, all on that one structure, with a cutoff of 450 eV, real-space projectors, Gaussian smearing of 0.15 eV, a shifted 3×3 mesh, and the Coulomb kernel cut off across the vacuum. The PAW files are Ir, Hf_sv_GW and I. Each energy is the difference of two self-consistent total energies, with and without the hole (ΔSCF). The hole is spherical and has no spin, and the rest of the core is frozen. The runs have no spin. The electron goes to the Fermi level. Our own classical correction, for a charge and its mirror image with the calculated dipole, takes out the repulsion of the hole's periodic images. Charges are Bader's, from critic2, and count the hole's own. They're only a rough guide to a shift, since a hole makes its atom's basin swell, and the border between two atoms of one element moves easily. So a species' gain of Bader electrons overstates what the hole draws from the slab, most of all where its atom is bonded to the surface. A bond here is a distance within about 0.4 Å of the sum of two covalent radii.", "scale": "The calculation gives only differences, so each functional is made to match one measured line of each element, which no shift depends on: Hf 4f7/2 at 14.2 eV from the Fermi level in hafnium (as given by the X-Ray Data Booklet); I 3d5/2 at 627.56 eV in HI gas (as given by Beach, 1985); Ir 4f7/2 at 60.8 eV from the Fermi level in iridium (as given by the X-Ray Data Booklet).", "known_errors": "Our lab check was on faces of metals, clean and with atoms or small molecules. r²SCAN missed 19 measured shifts of the substrate's own top atoms by 0.07 eV on average, or 20% of their mean size (RPBE by 0.06 eV and PBEsol by 0.06 eV), and by 0.1 at most, and had the right sign in 15 of the 15 of 0.2 eV or more. It missed 34 binding energies by 0.20 eV on average, or 0.05% (RPBE by 0.26 eV and PBEsol by 0.27 eV), and by 0.7 at most. In a change of those from one species or surface to another it missed by 0.29 eV, or 23% of the changes' mean size. That met our own marks. It had no case like this one, with such a species on this sort of substrate, so these values' errors may be larger. A transition metal's own line in a compound is less sure: r²SCAN missed 6 measured shifts of Ti, Cr, Fe and Co between gases by 0.45 eV on average, or 18% (HSE06 by 0.30 eV). The scale of Hf is set in a metallic crystal, and carries over to other materials less well. On such scales r²SCAN's binding energies of gases were off from measurements by -0.1 to +0.1 eV for Sn, -1.2 to -0.3 eV for Ti, -1.1 to -0.3 eV for Cr, +0.3 to +0.4 eV for Fe and +0.2 to +0.9 eV for Co (at most 0.3%), and no other element was tested. A distance between such a line and another element's has that error too, and shifts between like compounds should be surer. On the molecules by which we chose the PAW files, r²SCAN's shifts differed on average from those of all-electron PySCF, whose whole core relaxes, by 0.04 eV for Hf (2%; 3 molecules; 0.25 eV in the final-state part alone) and 0.05 eV for I (1%; 3 molecules; 0.32 eV in the final-state part alone). No all-electron calculation has tested the frozen core of Ir. In tests on Al, Cu or Ru, a line moved by 0.02 eV on average and 0.07 at most with the holes twice as far apart, at the same coverage (6 holes, in PBEsol); by 0.01 eV on average and 0.02 at most with a finer k-mesh (6 holes, in PBEsol); by 0.04 eV on average and 0.14 at most with a cutoff of 600 eV and exact projectors (6 holes, in r²SCAN). At the top of a tall species the holes' distance moved one by 0.11 eV. No thicker slab of a metal was tested. No shift of a surface species from a free molecule was checked against measurements, and such a one also has the error of the face's vacuum level. The lines are for this coverage, and include the field of the species in the other cells. In three PBEsol tests outside metals, a quarter of the coverage moved a line by 0.14 to 0.37 eV, or 14 to 27% of the species' change to the vacuum level. A line also depends on its structure: bonds 0.02 Å shorter moved one molecule's Hf 4f by 0.22 eV.", "substrate": {"about": "Its own lines are of a hole in a supercell of 64 atoms of the bulk crystal, at the slab's calculated lattice. The scales' crystals have lattices of their own, so even a pure metal's line can differ a little from the one that sets its scale.", "binding_energy_eV": {"Ir 4f7/2": {"r²SCAN": 60.81, "RPBE": 60.81, "PBEsol": 60.81}}, "clean_face's_work_function_eV": {"r²SCAN": 5.56, "RPBE": 5.35, "PBEsol": 5.64}, "work_function_with_the_species_in_r²SCAN_eV": 4.51}, "lines": [{"line": "Hf 4f7/2", "atom": "Hf1", "which_is": "Hf in HfI3, bonded to 3 I, and to 3 Ir of the surface", "atoms_like_it_with_itself": 1, "bond_lengths_ang": {"I": [2.9, 2.92, 2.92], "surface Ir": [2.62, 2.62, 2.66]}, "height_over_the_clean_face's_outermost_heavy_atom_ang": 2.1, "binding_energy_eV": {"r²SCAN": 15.4, "RPBE": 15.3, "PBEsol": 15.25}, "shifts": [{"from": "free HfI4's Hf bonded to 4 I", "eV": {"r²SCAN": -2.33, "RPBE": -2.27, "PBEsol": -2.06}, "initial-state_part_in_r²SCAN_eV": -0.11, "final-state_part_in_r²SCAN_eV": -2.22}], "in_r²SCAN": {"bader_charge_without_and_with_the_hole_e": [1.79, 1.46], "species'_gain_of_bader_electrons_with_the_hole": 1.16, "correction_for_the_hole's_images_already_included_eV": 0.0}}, {"line": "I 3d5/2", "atom": "I2", "which_is": "I, bonded to 3 Ir of the surface", "atoms_like_it_with_itself": 1, "bond_lengths_ang": {"surface Ir": [2.69, 2.73, 2.73]}, "height_over_the_clean_face's_outermost_heavy_atom_ang": 2.2, "binding_energy_eV": {"r²SCAN": 619.81, "RPBE": 619.87, "PBEsol": 619.88}, "shifts": [{"from": "free HfI4's I bonded to Hf", "eV": {"r²SCAN": -0.92, "RPBE": -1.0, "PBEsol": -0.8}, "initial-state_part_in_r²SCAN_eV": 1.98, "final-state_part_in_r²SCAN_eV": -2.9}], "in_r²SCAN": {"bader_charge_without_and_with_the_hole_e": [0.02, 0.15], "species'_gain_of_bader_electrons_with_the_hole": 0.9, "correction_for_the_hole's_images_already_included_eV": 0.0}}, {"line": "I 3d5/2", "atom": "I3", "which_is": "I in HfI3, bonded to Hf, and to Ir of the surface", "atoms_like_it_with_itself": 3, "bond_lengths_ang": {"Hf": [2.92], "surface Ir": [2.78]}, "height_over_the_clean_face's_outermost_heavy_atom_ang": 2.8, "binding_energy_eV": {"r²SCAN": 619.4, "RPBE": 619.47, "PBEsol": 619.45}, "shifts": [{"from": "free HfI4's I bonded to Hf", "eV": {"r²SCAN": -1.34, "RPBE": -1.4, "PBEsol": -1.22}, "initial-state_part_in_r²SCAN_eV": 1.06, "final-state_part_in_r²SCAN_eV": -2.4}], "in_r²SCAN": {"bader_charge_without_and_with_the_hole_e": [-0.36, 0.03], "species'_gain_of_bader_electrons_with_the_hole": 0.76, "correction_for_the_hole's_images_already_included_eV": -0.01}}, {"line": "Ir 4f7/2", "atom": "Ir4", "which_is": "surface Ir bonded to 9 Ir, and to I of the species", "atoms_like_it_with_itself": 6, "bond_lengths_ang": {"Ir": "2.67 to 2.76", "species I": [2.69]}, "height_over_the_clean_face's_outermost_heavy_atom_ang": 0.0, "binding_energy_eV": {"r²SCAN": 60.5, "RPBE": 60.5, "PBEsol": 60.51}, "shifts": [{"from": "the substrate's own line", "eV": {"r²SCAN": -0.31, "RPBE": -0.31, "PBEsol": -0.3}, "initial-state_part_in_r²SCAN_eV": -0.34, "final-state_part_in_r²SCAN_eV": 0.03}], "in_r²SCAN": {"bader_charge_without_and_with_the_hole_e": [-0.06, -0.21], "range_of_the_like_atoms'_initial-state_shifts_from_this_one_eV": [-0.08, 0.01], "correction_for_the_hole's_images_already_included_eV": 0.0}}, {"line": "Ir 4f7/2", "atom": "Ir5", "which_is": "surface Ir bonded to 9 Ir, and to Hf of the species", "atoms_like_it_with_itself": 3, "bond_lengths_ang": {"Ir": "2.65 to 2.79", "species Hf": [2.62]}, "height_over_the_clean_face's_outermost_heavy_atom_ang": 0.0, "binding_energy_eV": {"r²SCAN": 60.33, "RPBE": 60.34, "PBEsol": 60.34}, "shifts": [{"from": "the substrate's own line", "eV": {"r²SCAN": -0.48, "RPBE": -0.47, "PBEsol": -0.47}, "initial-state_part_in_r²SCAN_eV": -0.6, "final-state_part_in_r²SCAN_eV": 0.12}], "in_r²SCAN": {"bader_charge_without_and_with_the_hole_e": [-0.3, -0.43], "range_of_the_like_atoms'_initial-state_shifts_from_this_one_eV": [-0.08, 0.0], "correction_for_the_hole's_images_already_included_eV": 0.0}}], "agreement_of_the_functionals": {"shifts_whose_sign_they_agree_on": 5, "shifts_whose_sign_they_disagree_on": 0, "their_mean_span": "0.14 eV, or 13% of the shifts' mean size"}, "clean_face's_top_atoms'_binding_energies_in_r²SCAN_eV": ["Ir bonded to 9 Ir, 0.0 Å deep: 60.34", "Ir bonded to 12 Ir, 2.2 Å deep: 60.96"], "structure": {"about": "In Å, with z along the outward normal. The atoms with lines are numbered, and the rest of the species and the slab's nearest atoms follow.", "cell_ang": [[10.844, 0.0, 0.0], [-5.422, 9.391, 0.0], [0.0, 0.0, 20.0]], "atoms": ["Hf1 0.00 0.00 0.00", "I2 4.19 -2.42 0.14", "I3 -0.04 -2.82 0.75", "Ir4 5.53 -3.20 -2.06", "Ir5 0.07 1.57 -2.09", "I -2.42 1.40 0.77", "I 2.42 1.44 0.75", "Ir -1.33 -0.85 -2.09", "Ir -1.27 3.85 -2.11", "Ir 1.43 -0.83 -2.09", "Ir -1.29 2.30 -4.27", "Ir 8.21 -3.18 -2.10", "Ir 6.86 -5.52 -2.10", "Ir 1.45 2.29 -4.27", "Ir 6.85 -2.40 -4.27", "Ir 5.50 -4.74 -4.27", "Ir 0.09 -0.05 -4.27", "Ir 6.87 -0.83 -2.11", "Ir 4.14 -2.39 -4.27", "Ir -2.65 1.53 -2.00", "Ir 2.78 -3.19 -2.07", "Ir 4.15 -0.81 -2.07", "Ir 2.80 1.54 -2.00", "Ir 0.06 -3.19 -2.00"]}, "run_times": ["the ground state of a slab in VASP, in PBEsol and then RPBE and then r²SCAN (69 atoms): 4,321 s on 16 vCPUs (AMD EPYC).", "a core hole of a slab in VASP, in PBEsol and then RPBE and then r²SCAN, 5 runs (69 atoms): 2,276 to 3,775 s each on 16 vCPUs (AMD EPYC, Intel Xeon)."]}